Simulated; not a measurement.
{"formula": "FePt4Cu3", "space_group": "P4/mmm", "property": "magnetic ground state among collinear orders", "method": {"name": "r²SCAN", "program": "dft", "known_error": "On metals of V to Ni other than oxides and halides in our tests, it told rightly whether a magnet has a net moment or is an antiferromagnet in 82 of 96, made strong magnets' net moments 14% too large on average, and gave moments to 13 of 22 that have no magnetic order. Its competing phases and elements may have used any of our builds. Put on one zero, their energies agreed within 0.13 meV per atom in nine of ten, but about one magnetic run in fifty ended in another state."}, "notes": ["The moments are spins alone, and a site's is that within a sphere whose radius is about 0.4 of its atom's shortest bond.", "A label such as Cu2 counts that element's sites, in the structure's order.", "The values with spin–orbit coupling rest on a further run, with no atom moved and the spins started along c. All the others leave it out.", "The polarisation is averaged over about 0.1 eV.", "Moments that are too large can reverse the polarisation's sign, as they do in iron.", "In our tests r²SCAN made most magnetic metals' net moments too large, a few by over half. A weak moment can be several times too large, and even a large one may not be real."], "caution": "Some of these results are doubtful; see the notes after them.", "structure": {"cell": {"a": 3.918, "c": 7.075}, "sites": [["Fe", "1a", 0, 0, 0], ["Pt", "4i", 0, 0.5, 0.2483], ["Cu", "1b", 0, 0, 0.5], ["Cu", "1c", 0.5, 0.5, 0], ["Cu", "1d", 0.5, 0.5, 0.5]], "relaxed_in": "r²SCAN", "starting_structure": "a calculated one from the Alexandria database"}, "values": {"magnetic_order": "ferromagnetic", "kind_of_order_is_decided_in_this_method": true, "net_moment_μB_per_formula_unit": 4.23, "magnetisation_T": 0.45, "site_moments_μB": {"Fe": 3.49, "Pt": 0.19, "Cu2": 0.05, "Cu3": 0.04}, "spin_polarisation_at_fermi_level_percent": 15, "with_spin_orbit": {"sizes_of_spin_moments_μB": {"Fe": 3.47, "Pt": 0.18}, "net_spin_moment_μB_per_formula_unit": 4.17}, "without_it_on_the_same_k_points": {"sizes_of_spin_moments_μB": {"Fe": 3.49, "Pt": 0.19}, "net_spin_moment_μB_per_formula_unit": 4.24}, "list_of_orders": [{"order": "parallel spins", "energy_meV_per_magnetic_atom": 0}, {"order": "spins opposed in none of the Fe–Fe pairs at 3.92 Å and half at 7.08 Å", "energy_meV_per_magnetic_atom": 39}, {"order": "spins opposed in 1/4 of the Fe–Fe pairs at 3.92 Å and none at 7.08 Å", "energy_meV_per_magnetic_atom": 68}, {"order": "spins opposed in 1/4 of the Fe–Fe pairs at 3.92 Å and all at 7.08 Å", "energy_meV_per_magnetic_atom": 87}, {"order": "spins opposed in all of the Fe–Fe pairs at 3.92 Å and none at 7.08 Å", "energy_meV_per_magnetic_atom": 106}]}, "ground_state": {"method": "r²SCAN", "program": "dft", "energy_above_hull_meV_per_atom": 0}, "notes_on_the_results": {"notes": ["By their coarse meshes of k-points, the list's energies can be several meV off.", "The crystal's relaxation moved far from the starting structure.", "The crystal's relaxation began in space group Pmma with 16 atoms in the primitive cell, and ended within 0.03 Å of the higher symmetry of space group P4/mmm.", "This is the lowest state found from 19 collinear starts. The list's distances and energies, per Fe, are from rougher runs with fewer k-points, on the structure relaxed from parallel spins. With the two compared states relaxed and with the full k-points, the best other state of short period (spins opposed in none of the pairs at 3.92 Å and all at 7.08 Å) lies 89 meV per Fe higher. An order that turns over less often, as with two layers up and two down, or unevenly, as with one spin in four, lies closer to parallel spins, at +31 meV per Fe with the full k-points, but isn't counted as the best other state. At least one more order whose period is longer than the shortest in its direction lies closer too, and isn't counted either. The list leaves out further states, from +87 up."]}}